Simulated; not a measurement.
{"step": "Al(C2H5)2F* → Al(C2H5)2* + F*", "face": "NiAl(110)", "about": "Part of a network of reactions for the thermal atomic layer deposition of NiAl on itself. The slab was cut from the crystal at rev-vdW-DF2's lattice (a = 2.881 Å), and is 6.2 Å thick, with its lowest 50% of atoms held and Al and Ni outermost. In rev-vdW-DF2 it had the lowest surface energy of 8 endings of 5 low-index faces that aren't polar, each in its smallest cell, at chemical potentials midway between those of the film's equilibria with its two neighbouring solids. In rev-vdW-DF2's tests of this slab with Cl, CO and an adatom, a finer k-mesh than the energies' moved an energy of adsorption by up to 0.02 eV (1.2%), a wider cell (where the site was the same) by 0.01 eV (1.1%), and more held layers by 0.04 eV (2.9%), where the percentages are of those energies' mean size.", "method": "Plane-wave PAW DFT in our DFT code. rev-vdW-DF2 made the structures and vibrations, from starts that learned potentials proposed, and r²SCAN+rVV10, optB88-vdW and RPBE are single points on those structures. optB88-vdW is close kin to rev-vdW-DF2, so their agreement shows little, and RPBE has no dispersion, so it binds large fragments too weakly. A star marks what is adsorbed. Each fragment is alone in its cell on a clean face, where a film that grows is crowded and rough. Energies are electronic, with no zero-point energy unless they say so. The slab is Al32Ni32, with its lowest 32 atoms held, in a cell of 0.94 nm² by 25 Å, with a dipole correction. Its k-mesh is 2×2 shifted for structures and 3×3 for energies, which are extrapolated from a Gaussian smearing of 0.2 eV. Each energy had a search for lower electronic states. rev-vdW-DF2's also tested for a magnet, and the other methods have spin only where it found one. Wavenumbers are with the slab held still, so by the reduced mass the stretch of a bond to one of its atoms is too low, by up to about half where that atom is much the lighter. Reactants and products are each at their lowest found, and apart, from runs that aren't among those timed here. Free molecules and solids were relaxed in rev-vdW-DF2 too, in cells and meshes of their own, and each method has one cutoff for them and the slab. Atoms count as bonded within 1.22 times the sum of their covalent radii plus 0.1 Å, and hollows of different stacking aren't told apart.", "search": "The learned potential PET-MAD began 18 scans and 40 guesses with the bonds half made, and refined the lowest, which it also tried at 24 other places. Another learned potential climbed from 32 copies of the lowest tops. DFT tried 3 of the lowest paths, and a lower one may exist. Moves between sites and conformers are taken to be faster than the step. One calculator jumped between all these structures, which is the likely cause of any warning on its trajectory's energy.", "known_errors": ["Against 15 barriers of small molecules on Ru, Rh, Ir and NiAl, derived from measurements (three are those of functionals that match molecular beams, one of them RPBE), the mean absolute error was 0.41 eV (46% of the mean size) in rev-vdW-DF2, 0.50 (55%) in r²SCAN+rVV10, 0.35 (39%) in optB88-vdW and 0.16 (18%) in RPBE. On average rev-vdW-DF2 put the 7 from the gas 0.56 eV (77%) too low, the 5 splittings on the surface 0.29 eV (31%) too low and the 3 recombinations 0.28 eV (22%) too high. In rev-vdW-DF2, 29 differences between them of over 0.2 eV (0.87 on average) were 58% off, and 86% had the right sign. So rev-vdW-DF2 missed our pass mark (0.2 eV and 25%, with differences under 50% off and 85% right in sign). RPBE met it. Trends between faces are barely tested. No measured case had a halogen, a precursor or a large ligand, or was on Mo or a silicide.", "In all 26 whole reactions that were checked against tabulated enthalpies (of metal halides, carbonyls and RuO₄), all four methods put the way from the gaseous precursor to the film too far uphill, by a mean 1.6 to 1.9 eV a molecule (47% to 57% of the mean size). Their spread doesn't show this error, and how it's shared among the steps is unknown.", "A random 162 steps were searched again on PET-MAD alone, about three times as hard and from another seed. In rev-vdW-DF2 its top was over 0.1 eV lower (about 14% of a typical barrier) in 24, and that much higher in 11. Only 10 of the lower ones were converged saddles that lead to the products, and those were at most 0.5 eV lower.", "As a test of the program alone, VASP made r²SCAN+rVV10 single points on the same structures for 1099 steps of smaller fragments without spin. Its barriers differed from our DFT code's by a mean 0.004 eV (0.6% of their mean size), and by at most 0.03."], "outcome": "The top is a saddle that was converged on DFT's forces, with a negative curvature along its mode. DFT relaxations from its two sides gave the structures before and after it. Those could stop at 0.05 eV/Å, so either may be a shelf and no true minimum.", "top_above_the_reactants_eV": {"rev-vdW-DF2": 0.5, "r²SCAN+rVV10": 0.56, "optB88-vdW": 0.53, "RPBE": 0.44, "range": "0.12 eV, 24% of their mean size (0.06 eV without RPBE)"}, "top_above_the_free_molecule_eV": {"rev-vdW-DF2": -0.98, "r²SCAN+rVV10": -1.12, "optB88-vdW": -1.05, "RPBE": 0.02, "range": "1.14 eV, 144% of their mean size (0.14 eV without RPBE)", "signs": "too near zero to tell"}, "reaction_energy_eV": {"rev-vdW-DF2": 0.58, "r²SCAN+rVV10": 0.63, "optB88-vdW": 0.62, "RPBE": 0.44, "range": "0.19 eV, 33% of their mean size (0.05 eV without RPBE)", "signs": "agree"}, "rates": {"about": "By transition-state theory, at kT/h over the highest in free energy of the top and the two sides, with no tunnelling, diffusion or count of equivalent paths. Where two fragments meet, a constant is per site, and is to be multiplied by both coverages. The adsorbate's atoms vibrate harmonically on a rigid slab, with imaginary modes and those under 50 cm⁻¹ raised to that, which understates the entropy of what is loosely bound.", "°C": [200, 300, 400], "forward": {"rev-vdW-DF2_zero_point_change_to_the_top_eV": -0.02, "rev-vdW-DF2_prefactor_over_the_top_at_300_°C_per_s": "1.2e+13", "log10_rate_constant_per_s": {"rev-vdW-DF2": [7.9, 8.8, 9.5], "r²SCAN+rVV10": [7.3, 8.3, 9.1], "optB88-vdW": [7.6, 8.6, 9.3], "RPBE": [8.5, 9.4, 9.9], "range": [1.2, 1.1, 0.8], "range_without_RPBE": [0.6, 0.5, 0.4]}}, "backward": {"rev-vdW-DF2_zero_point_change_to_the_top_eV": 0.0, "rev-vdW-DF2_prefactor_over_the_top_at_300_°C_per_s": "1.0e+12", "log10_rate_constant_per_s": {"rev-vdW-DF2": [12.9, 12.7, 12.6], "r²SCAN+rVV10": [12.9, 12.7, 12.6], "optB88-vdW": [13.0, 12.8, 12.7], "RPBE": [12.0, 12.0, 12.0], "range": [1.0, 0.8, 0.7], "range_without_RPBE": [0.1, 0.1, 0.1]}}, "from_the_gas": {"about": "Of an ideal gas that is trapped at every collision, and then either leaves or takes this step, on 15 sites a nm².", "collisions_per_site_and_s_at_10_Pa": [7900.0, 7200.0, 6600.0], "log10_chance_per_collision": {"rev-vdW-DF2": [0.0, 0.0, 0.0], "r²SCAN+rVV10": [0.0, 0.0, 0.0], "optB88-vdW": [0.0, 0.0, 0.0], "RPBE": [-5.6, -5.4, -5.2], "range": [5.6, 5.4, 5.2], "range_without_RPBE": [0.0, 0.0, 0.0]}}}, "in_rev-vdW-DF2": {"apart": {"Al(C2H5)2F*": "Al to 2 Al and 1 Ni; F to 1 Al", "Al(C2H5)2*": "Al to 2 Al and 2 Ni", "F*": "F to 1 Al"}, "along_the_path": {"before": {"eV_against_the_top_on_the_structures_mesh": -0.49, "parting_Al1–F16_Å": 1.86, "bonded": "Al to 2 Al and 1 Ni; F to 1 Al"}, "top": {"eV_against_the_top_on_the_structures_mesh": 0.0, "parting_Al1–F16_Å": 2.98, "bonded": "Al to 2 Al and 2 Ni; F to 1 Al"}, "after": {"eV_against_the_top_on_the_structures_mesh": 0.0, "parting_Al1–F16_Å": 3.4, "bonded": "Al to 2 Al and 2 Ni; F to 1 Al"}}, "at_the_top": {"bonds_to_the_slab_Å": {"Al1–Ni(s)": [2.46, 2.73], "Al1–Al(s)": [2.81, 3.03], "F16–Al(s)": [1.72]}, "own_bonds_Å": {"Al1–C2": 2.02, "C2–C5": 1.53, "Al1–C9": 2.0, "C9–C12": 1.54}, "bader_charge_e": -0.36, "bader_charges_e": {"Al1": 1.93, "C2": -0.66, "C5": 0.03, "C9": -0.65, "C12": 0.03, "F16": -0.89}, "work_function_eV": {"clean": 4.89, "with_it": 4.84}, "d_band_centre_of_the_bonded_atoms_when_clean_eV": -1.53, "largest_move_of_a_slab_atom_Å": 0.32, "wavenumbers_cm-1": "47i 38 43 61 67 88 92 106 124 128 144 183 213 266 273 503 519 541 591 631 866 892 930 932 968 975 1143 1153 1193 1203 1358 1361 1370 1387 1426 1428 1441 1446 2888 2896 2900 2901 2921 2935 2952 2957 2978 2988", "structure_Å": "Al1 0.00 0.00 1.99; C2 -1.67 0.58 2.95; H3 -2.37 1.26 2.43; H4 -1.22 1.21 3.74; C5 -2.45 -0.59 3.57; H6 -1.79 -1.28 4.13; H7 -3.23 -0.25 4.26; H8 -2.95 -1.20 2.79; C9 1.40 -0.65 3.26; H10 1.97 -1.51 2.85; H11 0.84 -1.05 4.13; C12 2.36 0.46 3.71; H13 3.06 0.10 4.49; H14 2.97 0.83 2.88; H15 1.82 1.33 4.12; F16 0.06 2.98 2.02; Al(s) -1.75 0.87 -0.02; Al(s) 1.67 -1.53 -0.02; Ni(s) 0.76 0.76 -0.21; Ni(s) -0.83 -1.46 -0.16; Al(s) -0.02 3.18 0.32"}}, "notes": ["No barrier was sought between the gas and its adsorbed state.", "In rev-vdW-DF2, r²SCAN+rVV10, optB88-vdW the top lies below the reactants or the products, so the barrier is only the rise to the higher of those."], "run_times": ["a search for a fragment's poses with the learned potential PET-MAD (80 atoms): 602 s on 16 vCPUs (AMD EPYC).", "a search for a step's saddles with the learned potential PET-MAD (80 atoms): 814 s on 16 vCPUs (AMD EPYC).", "rev-vdW-DF2 search for a saddle and its ends in our DFT code, with the learned potential PET-MAD choosing the steps, 2 runs (80 atoms): 115 to 617 s each on 16 vCPUs (AMD EPYC).", "rev-vdW-DF2 relaxation of a slab in our DFT code (64 atoms): 23 s on 16 vCPUs (AMD EPYC).", "rev-vdW-DF2 single point on a slab in our DFT code, with a search for lower electronic states, 3 runs (64 to 80 atoms): 12 to 245 s each on 16 vCPUs (AMD EPYC).", "r²SCAN+rVV10 single point on a slab in our DFT code, with a search for lower electronic states, 2 runs (64 to 80 atoms): 68 to 179 s each on 16 vCPUs (AMD EPYC).", "optB88-vdW single point on a slab in our DFT code, with a search for lower electronic states, 2 runs (64 to 80 atoms): 25 to 53 s each on 16 vCPUs (AMD EPYC).", "RPBE single point on a slab in our DFT code, with a search for lower electronic states, 2 runs (64 to 80 atoms): 17 to 36 s each on 16 vCPUs (AMD EPYC).", "searches for saddles and their ends with a learned potential, and not DFT (80 atoms): 26 s on one shared H100.", "rev-vdW-DF2 force constants of an adsorbate by finite differences in our DFT code, 3 runs (80 atoms): 378 to 469 s each on 16 vCPUs (AMD EPYC)."]}